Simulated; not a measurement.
{"formula": "MoTeO6", "space_group": "R-3", "property": "band gap under pressure", "method": {"name": "r²SCAN, from cells of slightly less and more volume with the shape and atoms relaxed, at 0 K", "program": "dft", "known_error": "In our tests of r²SCAN on nine mostly stiff crystals without moments, the gap's dE/d ln V was on average 1.0 eV from the measured one and its dE/dP 7 meV per GPa, though a soft crystal's error per GPa can be many times that."}, "notes": ["The slopes leave out spin–orbit coupling, which can change them.", "The remaining notes are on the crystal's structure and ground state.", "The gap in r²SCAN is typically 20 to 30% too narrow, by our tests."], "caution": "Some of these results are doubtful; see the notes after them.", "values": {"gap_slope_with_pressure_meV_per_GPa": null, "gap_slope_with_log_volume_eV": null, "least_direct_gap_slope_with_log_volume_eV": null, "hydrostatic_bulk_modulus_GPa": 68.4}, "structure": {"cell": {"a": 5.05, "c": 13.12}, "sites": [["Mo", "3a", 0, 0, 0], ["Te", "3b", 0, 0, 0.5], ["O", "18f", -0.0002, 0.3927, 0.2506]], "relaxed_in": "r²SCAN", "starting_structure": "a calculated one from the Alexandria database"}, "ground_state": {"method": "r²SCAN", "program": "dft", "energy_above_hull_meV_per_atom": 56, "band_gap_eV": 1.99, "band_gap_with_spin_orbit_eV": 1.99, "magnetic_order": "none"}, "notes_on_the_results": {"notes": ["With 2% less and more volume (steps of 0.02 in ln V), and the shape and atoms relaxed, the pressure changes by +1.39 and −1.34 GPa, which is a bulk modulus of 68.4 GPa. Each 1% of volume changes a by 0.49% and c by 0.03%.", "The r²SCAN gap changes by +60 meV when squeezed and by −70 meV when stretched. Those make no single slope. The squeezed side alone gives a dE/d ln V of −3.02 eV and the stretched side −3.50, and neither counts as a result.", "The least direct gap changes by +65 meV when squeezed and by −95 meV when stretched. Those make no single slope. The squeezed side alone gives a dE/d ln V of −3.27 eV and the stretched side −4.75, and neither counts as a result."]}, "run_times": {"this_property": ["r²SCAN relaxation in a fixed cell, 5 runs (8 atoms, 432 k-points): from 6 s (2 steps) to 11 s (4 steps) on 16 vCPUs (AMD EPYC), summing to 42 s.", "r²SCAN single point with band energies, 3 runs (8 atoms, 98 k-points): from 5 s (bands at 42 k-points) to 6 s (bands at 41 k-points) on 4 vCPUs (AMD EPYC), summing to 16 s.", "Together these used 12 vCPU-minutes."]}}